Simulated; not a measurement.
{"formula": "PbI2", "space_group": "R-3m", "property": "spin–orbit splittings at the band edges", "method": {"name": "r²SCAN with spin–orbit coupling", "program": "dft", "known_error": "In our tests on 11 semiconductors with no atom heavier than tellurium, r²SCAN's split-off energies were typically 5% under the measured ones (in Carrier and Wei, arXiv:cond-mat/0403409), while its gaps are usually too narrow, and its spin splittings have had only one test against measurement (Sakano et al., arXiv:1205.3005)."}, "notes": ["The bands, and so the gap, were made self-consistent with spin–orbit coupling, with no atom moved.", "The crystal has an inversion, which with time reversal keeps every level twofold, so no band's spins are split.", "The ground state's gap with the coupling is from another run, whose band edges were sought in another way.", "The remaining notes are on the crystal's structure and ground state.", "Without spin–orbit coupling, the gap in r²SCAN+rVV10 of a halide of Tl or Pb is typically about 10% too narrow.", "With spin–orbit coupling a gap in r²SCAN+rVV10 is usually too narrow, so it needn't be nearer the real one than the gap without."], "values": {"r²SCAN_gap_without_the_coupling_eV": 2.64, "r²SCAN_gap_with_the_coupling_eV": 1.76, "valence_top_at": "Γ", "conduction_bottom_at": "Γ", "valence_spin_splitting_meV": 0, "valence_spin_splitting_coefficient_α_eV_Å": 0, "conduction_spin_splitting_meV": 0, "conduction_spin_splitting_coefficient_α_eV_Å": 0}, "measured": ["Measured on PbI2 (2H, P-3m1): band gap 2.53 eV.", "Measured on PbI2 (2H, P-3m1): band gap 2.55 eV (single crystal, 4.5 K, extrapolated from n = 2, 3 exciton lines, E perpendicular to c, exciton series limit).", "Measured on PbI2 (P-3m1): band gap 2.4 eV."], "structure": {"cell": {"a": 4.561, "c": 42.442}, "sites": [["Pb", "6c", 0, 0, 0.0831], ["I", "6c", 0, 0, 0.2059], ["I", "6c", 0, 0, 0.3721]], "relaxed_in": "r²SCAN+rVV10", "starting_structure": "a calculated one from the Materials Project"}, "ground_state": {"method": "r²SCAN+rVV10", "program": "dft", "energy_above_hull_meV_per_atom": 0, "magnetic_order": "none"}, "notes_on_the_results": {"notes": ["Without the coupling, neither edge is a threefold level that lies clear of the other bands, so no split-off energy is given."]}, "run_times": {"this_property": ["r²SCAN single point, 2 runs (6 atoms): 5 s (49 k-points) and 8 s (169 k-points) on 4 vCPUs.", "r²SCAN single point with band energies, 2 runs (6 atoms, 49 k-points): 7 s (bands at 18 k-points) and 8 s (bands at 41 k-points) on 4 vCPUs.", "r²SCAN+SOC single point with band energies (6 atoms, 49 k-points, with a search for the band edges over many further k-points): 7 s on 16 vCPUs (AMD EPYC).", "Together these used 3.7 vCPU-minutes."]}}